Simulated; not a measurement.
{"formula": "Y2RhBi", "space_group": "P2_1/m", "property": "electric field gradients and quadrupole couplings", "method": {"name": "r²SCAN+rVV10", "program": "dft", "known_error": "In our tests on 74 crystals, 83 quadrupole couplings of various elements lay typically 10% from the measured ones, and within 25% four times in five, though small ones can be far off."}, "notes": ["The gradients are for atoms at rest. Vzz is the tensor's principal value of largest size. A coupling is the size of eQVzz/h, for the isotope's tabulated quadrupole moment Q (Stone, IAEA, INDC(NDS)-0833, 2021, and for Bi arXiv:2503.19488). A site's number counts its element's sites in the structure's order. The gradients are calculated with harder PAW data than usual, which can change the gradients at elements other than Bi by about a tenth.", "Spin–orbit coupling is left out, which can move the gradients at and beside Bi. In our tests it moved some heavy elements' by next to nothing, and Bi's in Bi₂Se₃ by over half."], "caution": "Some of these results are doubtful; see the notes after them.", "structure": {"cell": {"a": 6.194, "b": 4.287, "c": 8.158, "beta": 111.65}, "sites": [["Y", "2e", 0.163, 0.25, 0.3978], ["Y", "2e", 0.7551, 0.25, 0.9537], ["Rh", "2e", 0.1197, 0.25, 0.7917], ["Bi", "2e", 0.6074, 0.25, 0.2921]], "relaxed_in": "r²SCAN+rVV10", "starting_structure": "a calculated one from the Alexandria database"}, "values": {"sites": {"Y1": {"Vzz_1e21_V_per_m2": 3.64, "asymmetry": 0.04}, "Y2": {"Vzz_1e21_V_per_m2": -3.32, "asymmetry": 0.34}, "Rh": {"Vzz_1e21_V_per_m2": 12.5, "asymmetry": 0.5}, "Bi": {"Vzz_1e21_V_per_m2": -8.16, "asymmetry": 0.39, "Vzz_axis": "towards a neighbouring Y", "isotope": "209Bi", "quadrupole_coupling_size_MHz": 83.2, "highest_NQR_line_MHz": 13.7}}}, "ground_state": {"method": "r²SCAN+rVV10", "program": "dft", "energy_above_hull_meV_per_atom": 86, "magnetic_order": "none"}, "notes_on_the_results": {"notes": ["By Löwdin's projections, Bi's p orbital along the axis of Vzz holds 1.32 electrons, and the two across it 1.28 each on average. These counts move charge from anions to cations, so they compare only between sites with like neighbours, and to about 0.03 electron. In our tests an imbalance of under 0.2 electron followed the gradient poorly.", "At Y1, Y2 and Rh, a coarser mesh of k-points may change the gradient by up to a quarter, or by 0.04 × 10²¹ V/m² where it is small."]}, "run_times": {"this_property": ["r²SCAN+rVV10 single point with electric field gradients, 2 runs (8 atoms, 800 eV cutoff): 69 s (960 k-points) and 1.9 min (1,960 k-points) on 16 vCPUs (Intel Xeon).", "r²SCAN+rVV10 single point (8 atoms, 432 k-points): 16 s on 16 vCPUs (AMD EPYC).", "Together these used 52 vCPU-minutes."]}}